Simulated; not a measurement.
{"formula": "VRuSb", "space_group": "F-43m", "property": "point defect", "of": {"defect": "interstitial H"}, "method": {"name": "r²SCAN supercell at one k-point, searched from several starting structures in PBEsol, corrected for its size, and set against HSE06's band edges", "program": "VASP 6.6.1, with our DFT code for the band edges and the permittivity, and pydefect 0.10.1 for the correction", "known_error": "Hydrogen's levels were 0.07 eV from measured ones on average in eight semiconductors; formation energies were 0.5 eV off for Schottky and Frenkel pairs, nearly all in halides, and a like calculation of neutral oxygen vacancies was 0.8 eV off."}, "notes": ["Charges from +1 to −1 were calculated, in a supercell of 48 atoms whose images lie 10.4 Å apart. There, at one mean-value k-point, away from Γ, VASP relaxed twelve defect structures with PBEsol, and then, with r²SCAN, the best at each charge that the defect held. A relaxation stops, often at its first step in the second functional, once it is predicted to gain under 4 meV more in the first or 8 meV in the second, and that gain is counted. One that runs out of steps may have up to 50 meV left. The size correction (after Kumagai and Oba) uses a static permittivity of 49.", "H₂ is taken as no richer than at 1000 K and 1 bar, and all else is at 0 K."], "caution": "Some of these results are doubtful; see the notes after them.", "values": {"host_band_gap_eV": 1.16, "stable_charges": [1, -1], "further_charges_may_be_stable": true, "transition_levels": [{"charges": "+1/-1", "above_valence_band_eV": 1.09, "below_conduction_band_eV": 0.07}], "formation_energy_with_fermi_level_at_valence_band_top_eV": {"+1": 0.68, "-1": 2.86}, "formation_energy_with_fermi_level_in_mid_gap_eV": 1.26, "growth_for_these_energies": {"favours_the_defect": "most", "chemical_potentials_from_elements_at_0_K_eV": {"H": -0.71}, "in_equilibrium_with": ["H₂ gas at 1000 K and 1 bar"]}}, "structure": {"cell": {"a": 6.007}, "sites": [["V", "4a", 0, 0, 0], ["Ru", "4c", 0.25, 0.25, 0.25], ["Sb", "4b", 0.5, 0.5, 0.5]], "relaxed_in": "r²SCAN", "starting_structure": "a calculated one from the Materials Project"}, "ground_state": {"method": "r²SCAN", "program": "our DFT code", "energy_above_hull_meV_per_atom": 14, "magnetic_order": "none"}, "notes_on_the_results": {"notes": ["Aligned by the mean electrostatic potential, HSE06's valence-band top lies 0.28 eV below r²SCAN's, and its conduction-band bottom 0.45 eV above r²SCAN's, whose gap is 0.44 eV with the supercell's settings. These values leave out spin–orbit coupling, which narrows the ground state's gap by 0.03 eV. Unless it is said below, a deep level stays put while those edges move, so its depth changes by that edge's shift.", "The level (+1/−1) takes more than one electron at once, but there the charge 0 lies 0.07 eV higher by a hydrogen-like estimate, so near that a negative U isn't shown.", "At a charge of +1, it has 1 Ru at 1.63 Å. At a charge of −1, it has 1 V at 1.60 Å.", "The level (+1/−1) lies inside r²SCAN's own conduction band, and would leave the gap if it moved with that edge to HSE06's. The level (+1/−1) lies so near the conduction-band bottom that the charge −1 may not be stable. Only its likeliest places were calculated, so a lower one may have been missed. Only the nearest neighbours are listed, so longer bonds may be left out.", "The remaining notes are on the crystal's structure and ground state.", "In r²SCAN, a gap as narrow as this crystal's is often half the real one, or less."]}, "run_times": {"this_property": ["Our DFT code, r²SCAN single point (3 atoms, 6×6×6 k-mesh): 3 s on 4 vCPUs (AMD EPYC).", "Our DFT code, HSE06 single point with band energies (3 atoms, 7×7×7 k-mesh, bands at 7 k-points): 32 s on 16 vCPUs (AMD EPYC).", "Our DFT code, r²SCAN single point with band energies (3 atoms, 7×7×7 k-mesh, bands at 4 k-points): 3 s on 4 vCPUs (AMD EPYC).", "Our DFT code, r²SCAN DFPT Γ-point phonons, permittivity and Born charges with their ground state (3 atoms, 432 k-points, further k-points of its own for the field's response): 19 s on 4 vCPUs (AMD EPYC).", "pydefect, finite-size charge corrections, 12 runs: 1 to 3 s each on 4 vCPUs, summing to 24 s.", "Its runs, timed or not, include those on the perfect crystal, and any on an element, but not those behind its hull of competing phases."]}}